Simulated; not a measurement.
{"material": "amorphous C₈₁H₁₉ at 2.206 g/cm³", "nominal_atomic_percent": {"C": 81.0, "H": 19.0}, "how_its_cells_were_made": "Learned potentials (NEPs) cooled 6 melts of about 116 atoms (starting temperature 4000 K) at 35 to 560 K/ps, at the stated density. Of several coolings of each, the amorphous one of lowest energy was annealed by the learned potential PET-MAD. The amorphous ones were 6 from NEP89. VASP, in r²SCAN+rVV10 without spin, then relaxed each glass's atoms at 0 K. Springs hindered gas molecules from forming while it was hot. The density is an input. So fast a quench leaves far more dangling bonds than a real film has, and the composition may really crystallise or unmix.", "cell": "Number 2 of 6. One cell's values scatter about the glass's.", "atoms_in_the_cell": {"C": 93, "H": 22}, "structure": {"method": "A learned potential's quench, last relaxed in r²SCAN+rVV10 by our DFT code.", "cubic_cell_side_angstrom": 9.501, "positions_angstrom": {"C": [[7.7, 3.12, 6.84], [1.97, 5.02, 4.38], [4.48, 1.24, 3.22], [1.07, 2.15, 3.43], [3.16, 4.11, 4.56], [4.46, 7.29, 1.96], [4.36, 4.36, 5.53], [1.42, 1.21, 7.22], [5.88, 7.66, 1.85], [1.3, 1.8, 0.93], [2.86, 7.0, 7.73], [1.2, 5.65, 5.29], [7.71, 6.57, 3.22], [3.06, 0.31, 9.26], [1.24, 8.85, 1.2], [3.56, 8.0, 1.25], [0.71, 6.12, 8.58], [7.26, 3.66, 4.25], [5.34, 8.92, 9.24], [4.85, 5.36, 3.43], [2.67, 4.84, 2.16], [0.09, 6.42, 4.81], [6.21, 2.61, 0.76], [4.41, 3.15, 2.38], [1.26, 5.52, 0.3], [6.93, 6.51, 2.07], [5.41, 5.14, 4.85], [6.8, 0.26, 7.19], [3.99, 8.9, 0.22], [1.62, 5.12, 3.01], [0.79, 1.26, 6.01], [0.36, 5.52, 2.58], [8.11, 0.57, 7.22], [3.74, 5.25, 9.41], [1.49, 7.13, 7.95], [3.2, 2.63, 6.4], [4.89, 1.47, 8.06], [4.98, 4.74, 0.38], [9.35, 2.18, 0.86], [9.5, 3.19, 5.37], [9.16, 7.6, 5.36], [6.31, 5.85, 8.14], [0.16, 5.51, 1.2], [4.23, 6.66, 3.22], [0.07, 9.0, 2.05], [5.06, 5.94, 7.44], [1.6, 0.38, 0.15], [6.3, 8.3, 0.55], [8.48, 5.63, 0.47], [5.21, 3.5, 1.13], [8.74, 5.97, 8.61], [3.88, 7.0, 5.61], [7.65, 6.17, 7.75], [4.75, 5.92, 5.98], [5.36, 2.72, 7.45], [3.49, 7.91, 6.72], [6.83, 4.8, 4.82], [0.07, 8.49, 6.37], [3.43, 1.82, 2.29], [3.69, 8.79, 4.09], [9.28, 2.7, 3.16], [2.2, 8.04, 1.68], [7.66, 8.56, 0.54], [7.15, 2.61, 9.15], [4.77, 9.4, 3.54], [0.81, 0.31, 8.29], [0.78, 8.39, 7.54], [8.75, 2.81, 1.91], [5.26, 2.36, 3.3], [3.52, 1.28, 8.35], [3.78, 4.3, 3.06], [2.57, 5.15, 0.76], [2.66, 1.82, 7.42], [3.83, 6.03, 8.22], [6.41, 2.54, 3.98], [1.92, 1.89, 2.37], [9.06, 0.38, 6.03], [8.23, 8.89, 1.8], [5.73, 0.38, 8.22], [1.22, 2.33, 4.97], [8.99, 6.11, 3.51], [6.02, 8.82, 2.91], [7.28, 9.31, 2.85], [6.75, 3.0, 7.88], [9.01, 3.43, 6.7], [7.17, 5.68, 0.94], [3.74, 7.38, 4.28], [6.14, 5.42, 9.48], [2.56, 2.9, 5.24], [8.66, 3.24, 4.28], [8.88, 0.93, 8.37], [8.5, 1.92, 9.26], [4.47, 3.29, 6.53]], "H": [[7.81, 6.56, 6.75], [1.84, 2.54, 0.32], [0.32, 9.19, 3.09], [8.4, 8.07, 4.76], [8.24, 8.59, 9.14], [1.43, 5.64, 6.34], [5.67, 5.22, 2.74], [7.65, 0.6, 3.48], [1.96, 7.43, 2.53], [6.32, 1.76, 1.43], [7.26, 2.72, 5.96], [0.17, 3.72, 7.51], [2.82, 8.69, 6.38], [7.53, 5.43, 5.33], [4.4, 8.38, 7.13], [6.72, 1.65, 4.53], [8.52, 0.39, 5.09], [7.24, 7.16, 3.98], [6.36, 0.09, 6.19], [3.64, 1.4, 1.31], [2.85, 9.41, 4.39], [7.81, 3.31, 1.8]]}}, "density": {"method": "It's an input.", "g_per_cm3": 2.21}, "pressure": {"method": "The static pressure at that density, in r²SCAN+rVV10 by our DFT code.", "known_error": "It was within 1.5 GPa of VASP's in 19 films. It depends on the quench, and isn't a prediction of a deposited film's stress.", "gpa": 5.0}, "thermal_conductivity": {"method": "Calculated by the harmonic theory of Allen and Feldman, in r²SCAN+rVV10 without spin, by our plane-wave PAW DFT code. That relaxed the cell's atoms again at its volume, to 0.003 eV/Å, and found its force constants by perturbation theory, at 500 eV and the k-point (¼, ¼, ¼). They were interpolated to 4×4×4 wavevectors. The long-ranged forces of the Born charges are left out in this cell, where the filled and empty levels at that k-point, which may be a defect's, lie within 0.5 eV, and the levels there are smeared by 0.05 eV. A mode's diffusivity sums its couplings to the others by the heat flux, and we gave that sum's delta function a Gaussian's standard deviation of 2.6 meV, which is four spacings of the lower half of the modes. The modes have Bose–Einstein statistics, and the structure is frozen at every temperature. Anharmonicity, the long free paths of sound waves, any electrons' heat and a film's interfaces are left out.", "known_error": "It failed its check, and can read far too low. For 17 films of silicon nitride, silicon and carbon at room temperature, it gave a median 0.7 of the measured value, and 0.4 to 1.0 for eight in ten. It told them apart no better than one constant does. Hydrogenated silicon came out at a third of the measured value, and a bulk diamond-like carbon at under a tenth. Three carbon films read 0.8 to 1.5 at room temperature, and 0.4 to 0.9 at 100 K.", "cautions": ["Some of these results are doubtful; see the notes after them."], "at_300_k_w_per_m_k": 1.55, "along_x_y_and_z_at_300_k_w_per_m_k": [2.18, 0.988, 1.48], "by_temperature_w_per_m_k": {"100 K": 0.435, "150 K": 0.754, "200 K": 1.06, "250 K": 1.32, "300 K": 1.55, "400 K": 1.88, "500 K": 2.11, "600 K": 2.27}, "notes_on_the_results": {"cautions": ["In this cell, halving or doubling the Gaussian changes the value at 100 K by 20%."]}}, "run_times": ["r²SCAN+rVV10 relaxation, perturbation theory and Allen–Feldman sums in our DFT code (115 atoms): 402 s on 16 vCPUs (AMD EPYC)."]}